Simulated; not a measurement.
{"formula": "CsMnHfS3", "space_group": "Cmcm", "property": "relaxed structure and formation energy", "method": {"name": "r²SCAN", "program": "dft", "known_error": "On magnetic metals in our tests, it missed measured formation enthalpies by 0.08 eV per atom and volumes by 2% on average. Its competing phases and elements may have used any of our builds. Put on one zero, their energies agreed within 0.13 meV per atom in nine of ten, but about one magnetic run in fifty ended in another state."}, "notes": ["A learned potential took the relaxation's first steps, and DFT finished it. No distortion of lower symmetry was looked for, except any that an order of spins or orbitals brings, so the crystal may be unstable against one.", "The values with spin–orbit coupling rest on a further run, with no atom moved and the spins started along c. All the others leave it out.", "The hull is built from a list of measured and predicted phases of these elements, in the same method. Most of those were relaxed by a learned potential and then loosely by DFT, which in a few left the potential's cell as it was.", "In our tests the cohesive energies of 22 transition metals missed by 0.4 eV per atom on average, and a compound carries its elements' errors in proportion.", "The states at the Fermi level are averaged over about 0.1 eV.", "A label such as S1 counts that element's sites, in the structure's order.", "Our list of phases has no other structure of this formula, so none was compared.", "Without a U, r²SCAN can turn an insulating sulfide or selenide with moments into a metal, as r²SCAN did GaV₄S₈ in our tests, though most such metals had no gap in HSE06 either.", "r²SCAN can give a metal moments that are too large, or that the real one lacks, and can choose the wrong order."], "caution": "Some of these results are doubtful; see the notes after them.", "structure": {"cell": {"a": 3.816, "b": 15.635, "c": 9.926}, "sites": [["Cs", "4c", 0, 0.2609, 0.25], ["Mn", "4c", 0, 0.5378, 0.25], ["Hf", "4a", 0, 0, 0], ["S", "4c", 0, 0.9481, 0.25], ["S", "8f", 0, 0.3897, 0.5456]], "relaxed_in": "r²SCAN", "before_relaxation": {"source": "a calculated one from the Alexandria database", "space_group": "Cmcm", "cell": {"a": 3.809, "b": 15.758, "c": 9.88}, "sites": [["Cs", "4c", 0, 0.2593, 0.25], ["Mn", "4c", 0, 0.5355, 0.25], ["Hf", "4a", 0, 0, 0], ["S", "4c", 0, 0.9464, 0.25], ["S", "8f", 0, 0.3905, 0.5472]]}}, "values": {"formation_energy_eV_per_atom": -1.532, "energy_above_hull_meV_per_atom": 42, "cohesive_energy_eV_per_atom": 4.72, "band_gap_eV": 0.0, "states_at_fermi_level_per_eV_per_atom": 0.21, "unenhanced_sommerfeld_coefficient_mJ_per_K2_per_mol_of_atoms": 0.49, "density_g_per_cm3": 5.19, "volume_Å3_per_atom": 24.68, "magnetic_order": "ferromagnetic", "kind_of_order_is_decided_in_this_method": false, "net_moment_μB_per_formula_unit": 4.0, "formation_energy_with_spin_orbit_eV_per_atom": -1.53, "band_gap_with_spin_orbit_eV": 0.0, "states_at_fermi_level_with_spin_orbit_per_eV_per_atom": 0.21, "dimensions_of_bonding": 3, "is_polar": false, "nearest_neighbours_Å": {"Mn–S": 2.32, "Hf–S": 2.61, "Cs–S": 3.49}, "neighbours": {"Cs": "8 S (2 at 3.49, 2 at 3.56 and 4 at 3.65 Å)", "Mn": "4 S (2 at 2.32 and 2 at 2.37 Å) and 4 Hf at 3.19 Å [MnS₄ tetrahedron, angles 107 to 122°]", "Hf": "6 S at 2.61 Å and 4 Mn at 3.19 Å [HfS₆ octahedron, angles 86 to 94°]", "S1": "2 Mn at 2.37 Å (107° apart), 2 Hf at 2.61 Å and 2 Cs at 3.49 Å", "S2": "1 Mn at 2.32 Å, 2 Hf at 2.61 Å and 3 Cs (1 at 3.56 and 2 at 3.65 Å)"}, "shortest_distances_of_other_pairs_Å": {"Cs–Cs": 3.82, "Mn–Mn": 3.82, "Hf–Hf": 3.82, "Cs–Mn": 3.98}, "lowest_mixture_of_other_formulas": [{"formula": "CsHf2S4", "space_group": "Pmmn", "share_of_atoms": 0.583, "formation_energy_eV_per_atom": -1.843, "structure_is_by_analogy": true}, {"formula": "Cs2Mn3S4", "space_group": "Ibam", "share_of_atoms": 0.375, "formation_energy_eV_per_atom": -1.331, "structure_is_from": "the Materials Project"}, {"formula": "Mn", "share_of_atoms": 0.042}], "energy_above_that_mixture_meV_per_atom": 42}, "notes_on_the_results": {"notes": ["Through its 4 S, Mn shares edges with 4 Hf, and corners with 2 Mn (Mn–S–Mn 107°). Through its 6 S, Hf shares edges with 4 Mn and 2 Hf, and corners with 2 Hf (Hf–S–Hf 144°). That count leaves out Cs.", "The formation energy is relative to bcc Cs, antiferromagnetic δ-Mn (lower in r²SCAN than its usual form), hcp Hf and orthorhombic S₈.", "The magnetic order is undecided, since the lowest states are too close to rank with confidence.", "It has no gap, as the valence and conduction bands overlap, by at least 0.57 eV.", "With spin–orbit coupling it has no gap, as the valence and conduction bands, of both spins together, overlap by at least 0.55 eV. Without it there is none, as they overlap by at least 0.57 eV. The two overlaps come from different k-points, so a change in them needn't all be the coupling's."]}, "run_times": {"relaxation_and_ground_state": ["The learned potential PET-OMat, first guess at the structure, which DFT may not use (12 atoms): 6 s on 4 vCPUs (AMD EPYC).", "r²SCAN single point (12 atoms, 48 k-points, spin-polarised): 25 s on 4 vCPUs (Intel Xeon).", "r²SCAN single point, 15 runs (spin-polarised): from 6 s (12 atoms, 192 k-points, light settings) to 81 s (48 atoms, 48 k-points, light settings) on 16 vCPUs, summing to 6.2 min.", "r²SCAN relaxation (12 atoms, 144 k-points, spin-polarised, 5 steps): 21 s on 16 vCPUs (Intel Xeon).", "r²SCAN single point with band energies, 4 runs (12 atoms, 320 k-points, spin-polarised): from 18 s (bands at 10 k-points) to 35 s (bands at 8 k-points) on 16 vCPUs (Intel Xeon), summing to 1.7 min.", "r²SCAN single point with density of states (12 atoms, 81 k-points, 648-point k-mesh for the density of states, spin-polarised): 22 s on 16 vCPUs (Intel Xeon).", "r²SCAN+SOC single point with density of states (12 atoms, 81 k-points, 648-point k-mesh for the density of states): 37 s on 16 vCPUs (AMD EPYC).", "r²SCAN+SOC single point with band energies (12 atoms, 81 k-points, bands at 17 k-points): 27 s on 16 vCPUs (Intel Xeon).", "Together these used 2.6 vCPU-hours."]}}